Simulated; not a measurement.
{"formula": "VO", "space_group": "Pmmn", "property": "phonon spectrum", "method": {"name": "harmonic phonons by finite displacements in r²SCAN+U", "program": "The DFT code for the forces and phonopy 4.13 for the interpolation, with our own scripts for the force constants and sums", "known_error": "In our tests of r²SCAN on magnetic insulators, mostly with a U, the highest optical frequency at Γ, without any longitudinal shift, was typically 1% from the measured one and at worst 35% (17 crystals), and the entropy, which lacks the spins' part, up to 22% too low (4)."}, "notes": ["The force constants are from frozen waves at 15 distinct wavevectors, on a superlattice that is at least 10 Å across.", "The LO–TO splitting is from Born charges and ε∞ found by perturbation theory with PBEsol+U, on the crystal as relaxed in PBEsol+U, with a U of 2.4 eV on V, so the longitudinal modes and the highest frequency are less sure than the rest.", "The optical frequencies at Γ are without the shift of the longitudinal modes.", "The sums over the modes are given whether or not the crystal survives to each temperature, and leave out anharmonicity, thermal expansion and the spins' part.", "An instability between the calculated wavevectors could be missed, as could a weak one to a uniform strain.", "The Debye temperature is that of a Debye spectrum with the same mean frequency, and can lie far from the usual one, which rests on the sound waves.", "The dispersion's lines are in the reciprocal axes of the conventional cell, and run from Γ up to the wave that doubles the primitive cell. A point with * is interpolated, which is least sure for the lowest branches, and can make a real mode imaginary. At ζ = 0 the longitudinal modes have their shift for that direction.", "Wavevectors q are in the reciprocal axes of the conventional cell.", "The remaining notes are on the crystal's structure and ground state.", "In our tests on oxides, the gap in r²SCAN with a U missed measured ones by 0.5 eV on average, and was about as often too wide as too narrow.", "r²SCAN+U can choose the wrong magnetic order, or give one to a crystal that really has none."], "caution": "The crystal's structure or ground state is in some doubt; see the notes after the results.", "values": {"has_imaginary_modes": false, "highest_frequency_cm-1": 614, "optical_frequencies_at_gamma_cm-1": [197, 211, 272, 411, 412, 449, 453, 462, 472], "highest_longitudinal_frequency_at_gamma_cm-1": 614, "frequencies_at_zone_boundary_cm-1": {"q = (0, 1/2, 0)": [137, 137, 139, 139, 282, 282, 401, 401, 462, 462, 521, 521], "q = (0, 0, 1/2)": [148, 229, 241, 243, 273, 283, 420, 441, 442, 463, 494, 514], "q = (1/2, 0, 1/2)": [182, 182, 194, 194, 292, 292, 439, 439, 445, 445, 451, 451], "q = (1/2, 0, 0)": [183, 183, 235, 235, 332, 332, 431, 431, 434, 434, 535, 535], "q = (1/2, 1/2, 1/2)": [204, 204, 249, 249, 290, 290, 433, 433, 434, 434, 490, 490], "q = (0, 1/2, 1/2)": [238, 238, 250, 250, 322, 322, 433, 433, 444, 444, 509, 509], "q = (1/2, 1/2, 0)": [244, 244, 257, 257, 350, 350, 426, 426, 431, 431, 542, 542]}, "dispersion_cm-1": {"(ζ, 0, 0)": {"ζ = 0": [0, 0, 0, 197, 211, 272, 411, 412, 449, 453, 472, 614], "ζ = 1/8*": [53, 77, 109, 218, 221, 267, 416, 416, 449, 451, 483, 612], "ζ = 1/4*": [100, 146, 206, 233, 250, 274, 424, 427, 440, 450, 502, 602], "ζ = 3/8*": [142, 202, 221, 243, 287, 323, 430, 431, 434, 441, 514, 573], "ζ = 1/2": [183, 183, 235, 235, 332, 332, 431, 431, 434, 434, 535, 535]}, "(0, ζ, 0)": {"ζ = 0": [0, 0, 0, 197, 211, 272, 411, 412, 453, 462, 472, 572], "ζ = 1/8*": [32, 33, 79, 194, 210, 280, 410, 410, 457, 462, 471, 570], "ζ = 1/4*": [66, 68, 146, 184, 208, 297, 406, 406, 462, 467, 470, 562], "ζ = 3/8*": [103, 105, 162, 165, 239, 303, 402, 403, 462, 463, 493, 546], "ζ = 1/2": [137, 137, 139, 139, 282, 282, 401, 401, 462, 462, 521, 521]}, "(0, 0, ζ)": {"ζ = 0": [0, 0, 0, 197, 211, 272, 412, 449, 453, 462, 472, 553], "ζ = 1/8*": [47, 82, 101, 206, 226, 268, 428, 445, 451, 462, 472, 552], "ζ = 1/4": [92, 155, 186, 226, 254, 256, 435, 447, 457, 460, 470, 545], "ζ = 3/8*": [130, 211, 240, 244, 247, 278, 424, 443, 448, 466, 483, 528], "ζ = 1/2": [148, 229, 241, 243, 273, 283, 420, 441, 442, 463, 494, 514]}}, "density_of_states": {"bin_width_cm-1": 40, "percent_of_modes": [0, 0, 1, 3, 8, 14, 12, 10, 1, 0, 18, 18, 9, 4, 1, 0]}, "mean_frequency_cm-1": 347, "mean_frequency_by_element_cm-1": {"V": 260, "O": 435}, "debye_temperature_of_the_mean_frequency_K": 667, "widest_gap_cm-1": 51, "branch_groups": [{"branches": 6, "range_cm-1": [0, 350], "kinetic_energy_percent": {"V": 89, "O": 11}}, {"branches": 6, "range_cm-1": [401, 614], "kinetic_energy_percent": {"O": 89, "V": 11}}], "zero_point_energy_meV_per_atom": 64.6, "vibrational_free_energy_meV_per_atom": {"50 K": 65, "100 K": 64, "200 K": 57, "298 K": 44, "600 K": -35, "1000 K": -196}, "vibrational_entropy_J_per_K_mol_atoms": {"50 K": 0.4, "100 K": 2.6, "200 K": 10.0, "298 K": 17.0, "600 K": 32.2, "1000 K": 44.5}, "isochoric_heat_capacity_J_per_K_mol_atoms": {"50 K": 1.2, "100 K": 6.2, "200 K": 15.2, "298 K": 19.6, "600 K": 23.4, "1000 K": 24.4}, "isochoric_specific_heat_at_298_K_J_per_g_K": 0.584, "mean_on_site_force_constant_N_per_m": {"V": 226, "O": 186}, "rms_displacement_along_one_axis_at_298_K_Å": {"V": 0.059, "O": 0.067}, "rms_displacement_along_one_axis_at_0_K_Å": {"V": 0.038, "O": 0.052}, "rms_displacement_by_axis_at_298_K_Å": {"V": {"a": 0.056, "b": 0.059, "c": 0.061}, "O": {"a": 0.066, "b": 0.067, "c": 0.068}}}, "measured": ["Measured on VO (Fm-3m): Debye temperature 614 K.", "Measured on VO (Fm-3m): heat capacity 10.86 cal/(mol K), or 22.72 J/(K·mol of atoms) (298 K).", "Measured on VO (Fm-3m): heat capacity 45.4 J/(mol K), or 22.7 J/(K·mol of atoms) (298 K).", "Measured on VO (NaCl type, Fm-3m): heat capacity 22.75 J/(K·mol of atoms) (298.15 K).", "Measured on VO (B1, Fm-3m): standard entropy 38.9 J/(mol K), or 19.4 J/(K·mol of atoms) (298 K).", "Measured on VO (B1, Fm-3m): standard entropy 38.9 J/(mol K) (298 K).", "Measured on VO (Fm-3m): standard entropy 39 J/(mol K) (298 K, quoted from the tables of Robie)."], "structure": {"origin_choice": 2, "cell": {"a": 3.149, "b": 4.299, "c": 2.958}, "sites": [["V", "2a", 0.25, 0.25, 0.2146], ["O", "2b", 0.25, 0.75, 0.2818]], "relaxed_in": "r²SCAN+U (U = 1 eV on V)", "starting_structure": "a calculated one from the Materials Project"}, "ground_state": {"method": "r²SCAN+U", "program": "dft", "energy_above_hull_meV_per_atom": 0, "magnetic_order": "antiferromagnetic"}, "notes_on_the_results": {"notes": ["The zone's boundary is listed only where a wave doubles the cell. The softest mode there has 76% of its kinetic energy on V and 24% on O, and moves the atoms mostly along a.", "The forces are those of its calculated antiferromagnetic order at 0 K.", "The remaining notes are on the crystal's structure and ground state.", "The crystal's relaxation began in space group P4/nmm with 4 atoms in the primitive cell, and didn't keep that symmetry.", "The lowest calculated mixture of competing phases rests on the fitted energy of V, with which that metal's compounds are usually off by 0.1 eV for each of its atoms, and seldom by over 0.3. Alloys and other metal-rich compounds of V are left out in r²SCAN+U, and one of them might lower the mixture."]}, "run_times": {"this_property": ["r²SCAN+U single point (8 atoms, 384 k-points, spin-polarised): 23 s on 4 vCPUs (AMD EPYC).", "r²SCAN+U single point, 42 runs (spin-polarised): from 10 s (8 atoms, 384 k-points) to 81 s (32 atoms, 96 k-points) on 16 vCPUs (AMD EPYC), summing to 23 min.", "PBEsol+U single point, 2 runs (8 atoms, spin-polarised): 9 s (120 k-points) and 13 s (490 k-points) on 4 vCPUs (AMD EPYC).", "PBEsol+U relaxation (8 atoms, 120 k-points, spin-polarised, 8 steps): 16 s on 4 vCPUs (AMD EPYC).", "PBEsol+U single point with band energies, 3 runs (8 atoms, 490 k-points, spin-polarised): from 10 s (bands at 7 k-points) to 14 s (bands at 16 k-points) on 4 vCPUs (AMD EPYC), summing to 36 s.", "PBEsol+U DFPT permittivity and Born charges with their ground state (8 atoms, 200 k-points, 800-point k-mesh for the field's response in a reduced basis, 1,120-point k-mesh for the sum of the electric susceptibility, spin-polarised): 99 s on 16 vCPUs (AMD EPYC).", "phonopy, phonon spectrum and thermal properties from given force constants (4 atoms): 2 s on 4 vCPUs (AMD EPYC).", "phonopy, phonon density of states from given force constants (4 atoms): 2 s on 4 vCPUs (AMD EPYC).", "phonopy, phonon dispersion from given force constants (4 atoms): 2 s on 4 vCPUs (AMD EPYC).", "Together these used 6.6 vCPU-hours."]}}